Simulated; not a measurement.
{"material": "AlN with B on 16.7% of the cation sites, with the dopants filling adjacent basal planes in turn, stress-free", "series": ["AlN with 8 B on cation sites, in a cell of 48 formula units, stress-free: the dopants' arrangement changes", "AlN with 8 X on cation sites, in a cell of 48 formula units, with the dopants filling adjacent basal planes in turn, stress-free: the element X changes", "AlN with n B on cation sites, in a cell of 48 formula units, with the dopants filling adjacent basal planes in turn, stress-free: the number n changes"], "method": "Plane-wave PAW DFT in our DFT code, with static nuclei, in a neutral periodic cell of 48 formula units, Al40B8N48. Structures were searched with the learned potential PET-MAD, which also proposed the steps, and relaxed on r²SCAN+rVV10's forces at the k-point (¼, ¼, ¼). Values in r²SCAN, PBEsol and LDA are each relaxed again in that functional, on its own lattice, and HSE06's are single points on the r²SCAN+rVV10 structures. Energies, gaps and charges are taken on four k-points that include Γ, after a search for lower electronic states, which also tries spin in the main method, and in the others if the gap is narrow. A gap is between the last filled and the first empty level there, a defect's included. The smooth cutoff is centred at 570 eV, or 510 eV in HSE06. The cell's size and c/a are free, and it keeps its hexagonal shape. Coordinations are Hoppe's effective ones, with their weighted bond lengths. The dopants' and vacancies' sites aren't searched again in the reversed state, so it can differ in energy. Uniform reversal is a climbing elastic band on which the columns of atoms along c are held in step. The atoms are otherwise free. A barrier is its top over the starting state. That top wasn't tested for a second unstable direction, so a lower way may lie beside it. The polarisation is half the charge that a reversal moves along c, by Berry phases. Those phases, and the images' and the reversed state's energies, are at (¼, ¼, ¼). The steepest slope is the field along c at which the band's own path would run downhill throughout. Nothing is relaxed in a field, so it only estimates the intrinsic coercive field. Real films switch by nuclei and moving walls, at lower fields. The free path holds no atoms, and its barrier depends on the cell's size. It was searched with PET-MAD, on which its way between the saddles rests. The other methods have only the saddle that is highest in the main one.", "known_errors": ["The checks against measurements give mean differences, for r²SCAN+rVV10 unless another method is named. Our marks were set beforehand. A value's is in brackets, and changes between compositions or stresses have to be within 50% of their size, with 80% going the right way.", "The polarisation, against the remanent one of AlScN, AlBN, AlYN, AlGdN, GaScN and ZnMgO films: 7% off on 15 values (mark 10%); the changes are 37% off; 6 of 6 go the right way. This met our marks.", "The steepest slope of a uniform reversal's energy against its polarisation, in stress-free cells, against alloy films' coercive fields: 4.0 times as large on 9 values (mark 50%). This missed our marks. In clamped AlScN it's 6 times. Films switch by nuclei and moving walls.", "That slope's relative changes, against those of coercive fields: the changes are 39% off; 12 of 14 go the right way. This met our marks.", "Barriers have no measured values. Other dopants weren't checked, nor the effects of vacancies.", "VASP's r²SCAN+rVV10 differs by 1% on 6 barriers (of 228 meV per formula unit on average).", "In undoped crystals, on 24 barriers (of 409 meV per formula unit on average), the differences from the RPA are 3% for r²SCAN+rVV10, 4% for r²SCAN, 8% for PBEsol, 4% for LDA and 2% for HSE06.", "The free path is searched twice, the second time harder, and the lower sound one is kept. ", "Our DFT code warns that the Berry phases' mesh is coarse, but 2×2×4 k-points changed 7 polarisations by 0.2% at most.", "Another quasi-random arrangement of the dopants changed 12 uniform barriers by 4% on average, and 19 meV per formula unit at most."], "starting_state": {"r²SCAN+rVV10": {"a_A": 3.077, "c_A": 4.82, "c_over_a": 1.566, "mean_u": 0.375, "least_and_most_buckling_of_a_column_A": [0.51, 0.77], "volume_per_cation_site_A3": 19.77, "by_element": {"Al": {"coordination": 4.0, "bond_A": 1.882, "bader_charge_e": 2.5}, "B": {"coordination": 3.0, "bond_A": 1.513, "bader_charge_e": 2.25}, "N": {"coordination": 3.3, "bond_A": 1.769, "bader_charge_e": -2.46}}}, "gap_eV": {"r²SCAN+rVV10": 3.88, "HSE06": 4.64}}, "uniform_reversal": {"by the layered hexagonal structure": {"motion": "Each buckled layer flattens, and buckles the other way.", "barrier_meV_per_formula_unit": {"r²SCAN+rVV10": 372.8, "r²SCAN": 375.5, "PBEsol": 331.7, "LDA": 336.9, "HSE06": 366.2}, "polarisation_uC_per_cm2": {"r²SCAN+rVV10": 145.2, "r²SCAN": 144.9, "PBEsol": 144.2, "LDA": 146.5}, "steepest_slope_as_a_field_there_and_back_MV_per_cm": {"r²SCAN+rVV10": [37.5, 37.9], "r²SCAN": [38.2, 38.5], "PBEsol": [34.3, 34.6], "LDA": [35.4, 35.5]}, "reversed_state's_energy_meV_per_formula_unit": {"r²SCAN+rVV10": -0.1, "r²SCAN": -0.1, "PBEsol": -0.1, "LDA": -0.1}, "r²SCAN+rVV10": {"anions'_mean_travel_against_the_cations_A": 1.205, "effective_charge_of_an_anion_over_that_travel_e": -2.97, "images": {"charge_switched_uC_per_cm2": [0.0, 2.4, 8.6, 21.1, 46.4, 90.3, 145.1, 195.3, 240.1, 267.6, 281.9, 288.1, 290.4], "energy_meV_per_formula_unit": [0.0, 11.1, 32.9, 89.1, 201.9, 335.9, 372.6, 344.0, 217.6, 97.2, 32.2, 10.6, -0.1], "largest_force_left_eV_per_A": 0.07}}, "top": {"r²SCAN+rVV10": {"a_A": 3.184, "c_A": 4.439, "c_over_a": 1.394, "mean_u": 0.4999, "least_and_most_buckling_of_a_column_A": [0.0, 0.0], "volume_per_cation_site_A3": 19.48, "by_element": {"Al": {"coordination": 3.9, "bond_A": 1.882, "bader_charge_e": 2.51}, "B": {"coordination": 3.2, "bond_A": 1.554, "bader_charge_e": 2.23}, "N": {"coordination": 3.5, "bond_A": 1.796, "bader_charge_e": -2.46}}}, "gap_eV": {"r²SCAN+rVV10": 3.09, "HSE06": 3.83}}}}, "lowest_free_path_found": {"search": "PET-MAD relaxed 10 paths, towards 1 reversed state. The one that was kept, by its r²SCAN+rVV10 top, began as the route by the layered hexagonal structure, taken by single columns. It has 20 high summits in PET-MAD, of which r²SCAN+rVV10 refined 1.", "barrier_meV_per_formula_unit": {"r²SCAN+rVV10": 79.2, "r²SCAN": 76.0, "LDA": 82.3, "HSE06": 78.2}, "r²SCAN+rVV10": {"barrier_eV_per_cell": 3.8, "barrier_over_the_lowest_uniform_one": 0.21, "columns_at_the_top": {"under a fifth of the way": 5, "on their way": 1, "over four fifths of the way": 18}}, "top": {"r²SCAN+rVV10": {"a_A": 3.09, "c_A": 4.87, "c_over_a": 1.576, "mean_u": 0.5732, "least_and_most_buckling_of_a_column_A": [-0.8, 0.79], "volume_per_cation_site_A3": 20.14, "by_element": {"Al": {"coordination": 3.9, "bond_A": 1.88, "bader_charge_e": 2.5}, "B": {"coordination": 2.8, "bond_A": 1.492, "bader_charge_e": 2.24}, "N": {"coordination": 3.2, "bond_A": 1.762, "bader_charge_e": -2.46}}}, "gap_eV": {"r²SCAN+rVV10": 3.95, "HSE06": 4.71}}}, "changes": {"from": "AlN with B on 16.7% of the cation sites, stress-free", "the barrier to uniform reversal by the layered hexagonal structure, in meV per formula unit": {"r²SCAN+rVV10": 73.2, "r²SCAN": 75.0, "PBEsol": 48.6, "LDA": 45.4, "HSE06": 64.6, "methods_agree_on_the_sign": "yes"}, "the barrier on the lowest free path found, in meV per formula unit": {"r²SCAN+rVV10": -2.1, "r²SCAN": -1.7, "LDA": -0.6, "HSE06": 0.5, "methods_agree_on_the_sign": "too close to tell among these, but there is no value in PBEsol"}, "the polarisation that reverses by the layered hexagonal structure, in μC/cm²": {"r²SCAN+rVV10": 1.9, "r²SCAN": 1.9, "PBEsol": 2.0, "LDA": 2.0, "methods_agree_on_the_sign": "yes"}}, "r²SCAN+rVV10_structure_at_the_top_by_the_layered_hexagonal_structure": {"cell_A": [[9.551, 0.0, 0.0], [0.0, 11.028, 0.0], [0.0, 0.0, 8.878]], "fractional_positions": {"Al": "0.0350 0.9912 0.9687; 0.1775 0.2348 0.9687; 0.0003 0.1649 0.1953; 0.1765 0.4279 0.1865; 0.9951 0.9996 0.4688; 0.1648 0.2555 0.4688; 0.0003 0.1649 0.7422; 0.1765 0.4279 0.7510; 0.0098 0.6764 0.1663; 0.1721 0.9125 0.2404; 0.9973 0.4998 0.4688; 0.1590 0.7451 0.4688; 0.0098 0.6764 0.7713; 0.1722 0.9125 0.6971; 0.3381 0.1624 0.2014; 0.4949 0.4224 0.1766; 0.3320 0.0086 0.4688; 0.5013 0.2578 0.4688; 0.3381 0.1624 0.7361; 0.4949 0.4225 0.7609; 0.3356 0.6673 0.2514; 0.4990 0.9172 0.2503; 0.3367 0.4934 0.4687; 0.5053 0.7493 0.4687; 0.3356 0.6672 0.6860; 0.4990 0.9171 0.6872; 0.8141 0.2317 0.9687; 0.6611 0.1617 0.2145; 0.8331 0.4182 0.1693; 0.6727 0.9991 0.4688; 0.8336 0.2532 0.4689; 0.6611 0.1616 0.7231; 0.8330 0.4182 0.7683; 0.6553 0.5212 0.9689; 0.6648 0.6721 0.2142; 0.8244 0.9171 0.1853; 0.6730 0.4986 0.4686; 0.8405 0.7480 0.4688; 0.6648 0.6721 0.7233; 0.8244 0.9171 0.7523", "B": "0.0754 0.5396 0.9688; 0.2165 0.7567 0.9688; 0.3486 0.9736 0.9688; 0.4988 0.1861 0.9687; 0.3477 0.5437 0.9688; 0.4922 0.7623 0.9689; 0.6323 0.9822 0.9688; 0.7654 0.7762 0.9688", "N": "0.0034 0.9914 0.1873; 0.1726 0.2543 0.1849; 0.0022 0.1652 0.4687; 0.1572 0.4172 0.4688; 0.0033 0.9914 0.7502; 0.1727 0.2543 0.7525; 0.0000 0.1611 0.9687; 0.2131 0.4710 0.9686; 0.0048 0.5054 0.1427; 0.1670 0.7489 0.2468; 0.9927 0.6598 0.4687; 0.1596 0.9219 0.4688; 0.0048 0.5053 0.7948; 0.1670 0.7489 0.6906; 0.0858 0.6831 0.9688; 0.2153 0.8981 0.9687; 0.3331 0.0023 0.2464; 0.4997 0.2493 0.1480; 0.3354 0.1807 0.4687; 0.5101 0.4147 0.4686; 0.3332 0.0024 0.6910; 0.4997 0.2494 0.7894; 0.3479 0.1149 0.9688; 0.4734 0.4730 0.9688; 0.3373 0.5006 0.2460; 0.5009 0.7526 0.2431; 0.3351 0.6662 0.4687; 0.4993 0.9193 0.4687; 0.3373 0.5006 0.6914; 0.5009 0.7524 0.6943; 0.3528 0.6886 0.9687; 0.4905 0.9083 0.9687; 0.6675 0.9987 0.2469; 0.8305 0.2446 0.2070; 0.6619 0.1731 0.4688; 0.8389 0.4166 0.4687; 0.6674 0.9985 0.6906; 0.8305 0.2446 0.7305; 0.6392 0.1172 0.9686; 0.7841 0.3946 0.9687; 0.6675 0.5062 0.2057; 0.8323 0.7488 0.1479; 0.6785 0.6677 0.4685; 0.8400 0.9093 0.4686; 0.6675 0.5062 0.7317; 0.8323 0.7489 0.7895; 0.6305 0.7006 0.9688; 0.7661 0.9159 0.9688"}}, "notes_on_the_results": {"doubts": ["In PBEsol no saddle was found near the free path's top, so it has no value there."]}, "run_times": ["one route's r²SCAN+rVV10 relaxations and elastic bands in our DFT code, with starts and steps from PET-MAD (96 atoms): 3,181 s on 8 vCPUs (Intel Xeon).", "a search for paths with PET-MAD, and its r²SCAN+rVV10 saddles in our DFT code, 2 runs (96 atoms): 4,855 to 13,622 s each on 8 vCPUs (Intel Xeon).", "r²SCAN+rVV10 single points in our DFT code, with a search for lower electronic states and Bader charges (96 atoms): 894 s on 8 vCPUs (Intel Xeon).", "the phases, bands and saddle relaxed again in r²SCAN, in our DFT code, with steps from PET-MAD (96 atoms): 551 s on 8 vCPUs (Intel Xeon).", "r²SCAN single points in our DFT code, with a search for lower electronic states (96 atoms): 103 s on 8 vCPUs (AMD EPYC 9755).", "the phases, bands and saddle relaxed again in PBEsol, in our DFT code, with steps from PET-MAD (96 atoms): 599 s on 8 vCPUs (AMD EPYC).", "PBEsol single points in our DFT code, with a search for lower electronic states (96 atoms): 32 s on 8 vCPUs (AMD EPYC).", "the phases, bands and saddle relaxed again in LDA, in our DFT code, with steps from PET-MAD (96 atoms): 587 s on 8 vCPUs (AMD EPYC).", "LDA single points in our DFT code, with a search for lower electronic states (96 atoms): 76 s on 8 vCPUs (AMD EPYC).", "HSE06 single points in our DFT code, with a search for lower electronic states (96 atoms): 662 s on 16 vCPUs (Intel Xeon).", "r²SCAN+rVV10 single points in our DFT code, with a search for lower electronic states and Berry phases (96 atoms): 137 s on 8 vCPUs (AMD EPYC).", "r²SCAN single points in our DFT code, with a search for lower electronic states and Berry phases (96 atoms): 206 s on 8 vCPUs (AMD EPYC).", "PBEsol single points in our DFT code, with a search for lower electronic states and Berry phases (96 atoms): 130 s on 8 vCPUs (Intel Xeon).", "LDA single points in our DFT code, with a search for lower electronic states and Berry phases (96 atoms): 89 s on 8 vCPUs (AMD EPYC)."]}